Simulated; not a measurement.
{"material": "amorphous Si₀.₆Ga₀.₄O₁.₈ on monolayer MoS₂", "family": "amorphous insulators on monolayer channels", "design": {"channel": "MoS2", "host": "Si", "guest": "Ga", "share": 0.4, "nitrogen": 0}, "what": "one periodic stack of amorphous Si₀.₆Ga₀.₄O₁.₈ and monolayer MoS₂, with two interfaces", "formula": "Ga18Mo12H8O85S24Si27", "method": "A stack is periodic, with one perfect trigonal prismatic sheet of 12 formula units between the two faces of a film of the insulator. The film was melted and quenched alone by the learned potential PET-MAD, with every mass set to 25 u, and four hydrogens on each face, which extra anions balance (two H₂O in an oxide). Restraints kept it within 21 Å, the anions apart, and each hydrogen on an anion near its face. That potential, with D3's dispersion, laid the sheet on the film and set the stack's height. Then r²SCAN+rVV10 relaxed its atoms for up to about eight steps at Γ, and r²SCAN at one other k-point lined up the sheet and the film's middle by the potentials at their atoms. The insulator's edges are medians over 6 cells of the glass alone, which PET-MAD quenched and r²SCAN relaxed. They are from PBE0 with 1/ε∞ of exact exchange, in one snapshot of PET-MAD's zero-point and 300 K vibrations. The sheet is cut from the 2H crystal, as r²SCAN+rVV10 relaxes that. Its edges are the free sheet's in HSE06, each moved as spin–orbit coupling moves r²SCAN's. The code is our DFT code, but for the crystal, the spin–orbit shifts and the glass's ε∞, which are VASP's.", "check_against_measurements": {"summary": "This method failed its check, against 20 barriers for holes by photoemission on MoS₂ and WS₂ of one or more layers. A change of insulator was 1.31 eV off (root mean square), where 0.5 was allowed and predicting no change gives 1.28. The values were 1.0 eV off, and the worst, one each of TiO₂ and ZnO, 2.5 eV. Three changes of channel on silica were 0.95 eV off, against 0.57. Six conduction edges by internal photoemission were from 0.4 eV too low to 1.4 eV too high. These figures are from before hydrogen was tethered to the anions in the melt. The channel's gap, which the barrier for electrons subtracts, is unchecked, as are the density, the permittivity and the bonds.", "properties": {}}, "caveats": ["The barriers rest on the dipoles of the film's faces, which the potential and the assumed amount of hydrogen set, and the standard errors leave that out. The potential feels no long-range field, and nothing keeps a film unpolarised. So a stack's barriers are for the film's middle, between faces whose own can differ by 2 eV. An insulator that is grown on a sheet may meet it quite differently, and its screening of the sheet's gap isn't included.", "A stack has a gap if r²SCAN gives it over 0.3 eV at its one k-point. The others are averaged in, and the mean is unsound if they are the majority.", "By our own rule, a cell is partly crystallised if its cations' strongest Bragg peak is over half a perfect crystal's. Glassy ones have 0.15 to 0.4 of it, and some lie between.", "The hybrid's gaps of these glasses can miss those of real films by about 2 eV either way. Silica's is 9.9 eV against a measured 8.9 (Afanas'ev and Stesmans, 2000).", "The quick quench leaves defects in some films, such as molecules of water, or silicon with under four anions."], "against_photoemission": "This very pair wasn't compared. In the check's SiO₂ on monolayer MoS₂, the insulator's conduction edge over the channel's valence edge is 1.41 eV above one group's measured value. In the check's SiO₂ on multilayer MoS₂, the insulator's conduction edge over the channel's valence edge is 0.97 eV above one group's measured value. This design may miss by another amount.", "this_stack": {"electron_barrier_ev": 1.521, "hole_barrier_ev": 3.704, "r2scan_gap_at_one_k_point_ev": 2.137}, "mean_of_all_stacks": {"electron_barrier_ev": 1.469, "hole_barrier_ev": 3.758, "percent_with_a_gap": 100.0}, "partly_crystallised": false, "strongest_bragg_peak_of_the_cations": 0.184, "closest_pair_across_without_hydrogen": {"atoms": "S–O", "angstrom": 3.0}, "hydrogens_on_no_anion": 0, "oxygens_with_two_or_more_hydrogens": 0, "silicons_with_under_four_anions": 0, "quench_ps": 15.0, "structure_from_learned_potential": {"lattice_angstrom": [[11.0, 0.0, 0.0], [-5.5, 9.526, 0.0], [0.0, 0.0, 27.829]], "sites_fractional": [["Mo", 0.1724, 0.6778, 0.0541], ["S", 0.8392, 0.3437, 0.9981], ["S", 0.8392, 0.3448, 0.1097], ["Mo", 0.3388, 0.0118, 0.0546], ["S", 0.0064, 0.6789, 0.9981], ["S", 0.0055, 0.6776, 0.1098], ["Mo", 0.172, 0.1776, 0.0545], ["S", 0.8376, 0.8448, 0.9994], ["S", 0.8385, 0.8441, 0.1104], ["Mo", 0.3384, 0.5106, 0.0543], ["S", 0.0055, 0.1771, 0.9987], ["S", 0.0063, 0.1787, 0.1106], ["Mo", 0.5056, 0.8447, 0.0546], ["S", 0.1716, 0.5101, 0.9986], ["S", 0.1717, 0.5111, 0.1101], ["Mo", 0.5055, 0.3446, 0.0539], ["S", 0.1728, 0.0117, 0.9987], ["S", 0.1719, 0.0115, 0.1103], ["Mo", 0.6715, 0.678, 0.0543], ["S", 0.3379, 0.3439, 0.9983], ["S", 0.3389, 0.3447, 0.1101], ["Mo", 0.8389, 0.0116, 0.0549], ["S", 0.5049, 0.678, 0.9986], ["S", 0.5051, 0.6775, 0.1102], ["Mo", 0.6726, 0.1781, 0.0542], ["S", 0.3399, 0.8464, 0.999], ["S", 0.3383, 0.8445, 0.1103], ["Mo", 0.8393, 0.5109, 0.0536], ["S", 0.5054, 0.1772, 0.9985], ["S", 0.5063, 0.1789, 0.11], ["Mo", 0.0058, 0.8449, 0.0543], ["S", 0.6722, 0.5119, 0.998], ["S", 0.6735, 0.5125, 0.1091], ["Mo", 0.0052, 0.3436, 0.0543], ["S", 0.6726, 0.0113, 0.9988], ["S", 0.6721, 0.012, 0.1106], ["O", 0.2067, 0.2747, 0.7838], ["O", 0.1833, 0.9208, 0.8586], ["Si", 0.669, 0.006, 0.7443], ["O", 0.6526, 0.669, 0.3511], ["Ga", 0.0513, 0.6392, 0.5992], ["O", 0.4843, 0.9253, 0.5264], ["O", 0.3941, 0.0822, 0.5715], ["O", 0.9375, 0.7568, 0.8164], ["O", 0.4524, 0.0522, 0.8367], ["O", 0.522, 0.8189, 0.3506], ["O", 0.5313, 0.2845, 0.4736], ["O", 0.6866, 0.3184, 0.2706], ["O", 0.2631, 0.787, 0.5727], ["Si", 0.2643, 0.5549, 0.6625], ["Si", 0.3453, 0.9393, 0.5424], ["Si", 0.8948, 0.9514, 0.7087], ["O", 0.5259, 0.6924, 0.5464], ["O", 0.7493, 0.5016, 0.7953], ["O", 0.0036, 0.6225, 0.7519], ["O", 0.0517, 0.0409, 0.7298], ["O", 0.0244, 0.5111, 0.4059], ["O", 0.9162, 0.6167, 0.6533], ["O", 0.0532, 0.2309, 0.5128], ["O", 0.3002, 0.2355, 0.693], ["O", 0.2978, 0.3658, 0.3399], ["O", 0.0466, 0.0327, 0.8241], ["O", 0.0298, 0.262, 0.3291], ["O", 0.098, 0.7076, 0.4691], ["Si", 0.4063, 0.2699, 0.4423], ["O", 0.0623, 0.4572, 0.2558], ["Ga", 0.0013, 0.5885, 0.3485], ["Si", 0.2637, 0.2795, 0.6421], ["O", 0.9954, 0.072, 0.4354], ["Si", 0.9947, 0.5436, 0.4623], ["Si", 0.5566, 0.0605, 0.6544], ["O", 0.9907, 0.5548, 0.8413], ["O", 0.8403, 0.1846, 0.4191], ["Si", 0.1684, 0.2335, 0.3144], ["O", 0.3, 0.5724, 0.7212], ["Ga", 0.6414, 0.7752, 0.4934], ["O", 0.2658, 0.0559, 0.7748], ["O", 0.1721, 0.6665, 0.3203], ["Si", 0.1415, 0.1103, 0.7774], ["O", 0.3554, 0.9392, 0.3603], ["O", 0.2629, 0.8034, 0.7962], ["O", 0.5422, 0.0363, 0.4343], ["O", 0.395, 0.6467, 0.6296], ["Ga", 0.7, 0.3803, 0.5035], ["Ga", 0.6172, 0.5917, 0.5713], ["Si", 0.8361, 0.0375, 0.4288], ["O", 0.8577, 0.7913, 0.7019], ["O", 0.3122, 0.583, 0.3882], ["Ga", 0.9757, 0.3277, 0.3858], ["Ga", 0.8419, 0.299, 0.6301], ["O", 0.9468, 0.8739, 0.9014], ["Si", 0.6226, 0.7784, 0.381], ["O", 0.1435, 0.6025, 0.6556], ["O", 0.5488, 0.2838, 0.753], ["O", 0.8671, 0.1917, 0.2457], ["O", 0.5486, 0.389, 0.2074], ["O", 0.253, 0.1964, 0.4681], ["Si", 0.2983, 0.9592, 0.8163], ["O", 0.5409, 0.9402, 0.6198], ["Ga", 0.5074, 0.261, 0.591], ["Ga", 0.6304, 0.0634, 0.4915], ["O", 0.9005, 0.1874, 0.5927], ["O", 0.6647, 0.4308, 0.3522], ["Ga", 0.4426, 0.7817, 0.5846], ["Ga", 0.1782, 0.6307, 0.8443], ["O", 0.113, 0.8955, 0.4109], ["Si", 0.3055, 0.4379, 0.3926], ["Si", 0.4895, 0.0738, 0.3876], ["O", 0.4168, 0.0431, 0.68], ["O", 0.509, 0.5028, 0.7718], ["O", 0.8758, 0.3828, 0.3371], ["Si", 0.123, 0.8641, 0.4664], ["O", 0.6383, 0.22, 0.6261], ["O", 0.4064, 0.3443, 0.6097], ["Si", 0.0168, 0.2975, 0.2687], ["O", 0.7047, 0.6628, 0.6265], ["O", 0.15, 0.3331, 0.4202], ["Ga", 0.9493, 0.3121, 0.5357], ["Si", 0.9215, 0.8244, 0.5429], ["O", 0.5733, 0.7163, 0.4347], ["O", 0.7406, 0.9748, 0.4796], ["Si", 0.9613, 0.0799, 0.6073], ["Ga", 0.9803, 0.5318, 0.6973], ["O", 0.0075, 0.8878, 0.4937], ["Si", 0.6924, 0.4465, 0.2376], ["O", 0.2725, 0.9529, 0.4935], ["O", 0.7032, 0.5687, 0.2727], ["Ga", 0.3981, 0.1618, 0.7194], ["O", 0.8977, 0.3473, 0.6906], ["O", 0.2567, 0.6897, 0.9018], ["Si", 0.7072, 0.3223, 0.3287], ["O", 0.13, 0.1541, 0.6136], ["O", 0.3959, 0.1594, 0.3975], ["O", 0.7579, 0.7151, 0.5238], ["Si", 0.7903, 0.6486, 0.6702], ["O", 0.0426, 0.4581, 0.4947], ["O", 0.5247, 0.8624, 0.7502], ["Si", 0.731, 0.5915, 0.3305], ["Ga", 0.3578, 0.726, 0.7641], ["O", 0.6125, 0.168, 0.3502], ["O", 0.8294, 0.5015, 0.2032], ["O", 0.7713, 0.9256, 0.3862], ["Ga", 0.2249, 0.0079, 0.3667], ["O", 0.2964, 0.5824, 0.8105], ["O", 0.2093, 0.391, 0.6522], ["O", 0.1614, 0.0884, 0.3255], ["O", 0.8347, 0.5087, 0.4665], ["O", 0.6854, 0.1141, 0.788], ["O", 0.886, 0.0171, 0.6581], ["O", 0.9887, 0.7462, 0.5705], ["O", 0.6898, 0.5187, 0.7049], ["O", 0.6319, 0.4277, 0.5577], ["O", 0.6732, 0.0828, 0.6945], ["O", 0.1374, 0.2532, 0.2581], ["O", 0.9441, 0.4422, 0.5842], ["O", 0.7468, 0.2386, 0.517], ["Ga", 0.3274, 0.4562, 0.7724], ["O", 0.9125, 0.9501, 0.5703], ["O", 0.4216, 0.415, 0.4211], ["Si", 0.023, 0.8914, 0.8502], ["O", 0.7931, 0.9687, 0.7462], ["Si", 0.1125, 0.209, 0.464], ["O", 0.8982, 0.6709, 0.3412], ["Si", 0.6195, 0.4524, 0.757], ["Ga", 0.3349, 0.738, 0.3538], ["Si", 0.9177, 0.6042, 0.8007], ["H", 0.5253, 0.3148, 0.1845], ["H", 0.7986, 0.2226, 0.2451], ["H", 0.1243, 0.5376, 0.2767], ["H", 0.9106, 0.5017, 0.2165], ["H", 0.7085, 0.206, 0.7762], ["H", 0.5393, 0.0742, 0.8194], ["H", 0.2102, 0.732, 0.9181], ["H", 0.8674, 0.7837, 0.9083]]}, "structure_after_r2scan": {"lattice_angstrom": [[11.0, 0.0, 0.0], [-5.5, 9.526, 0.0], [0.0, 0.0, 27.829]], "sites_fractional": [["Mo", 0.1631, 0.6958, 0.0533], ["S", 0.8301, 0.3624, 0.9968], ["S", 0.8302, 0.3622, 0.1087], ["Mo", 0.3294, 0.0296, 0.0536], ["S", 0.9973, 0.6965, 0.9969], ["S", 0.9964, 0.6956, 0.1092], ["Mo", 0.1633, 0.1959, 0.0533], ["S", 0.8286, 0.8628, 0.998], ["S", 0.8298, 0.8626, 0.1096], ["Mo", 0.3297, 0.5295, 0.0533], ["S", 0.9965, 0.1954, 0.9972], ["S", 0.997, 0.1964, 0.1096], ["Mo", 0.4966, 0.8628, 0.0534], ["S", 0.1629, 0.5288, 0.9972], ["S", 0.1628, 0.529, 0.1094], ["Mo", 0.4969, 0.3635, 0.053], ["S", 0.1634, 0.0294, 0.9973], ["S", 0.1626, 0.0292, 0.1096], ["Mo", 0.6625, 0.6961, 0.0534], ["S", 0.3297, 0.3629, 0.9971], ["S", 0.3302, 0.363, 0.1093], ["Mo", 0.8298, 0.0298, 0.0536], ["S", 0.4961, 0.6962, 0.9971], ["S", 0.4961, 0.696, 0.1096], ["Mo", 0.6634, 0.1959, 0.053], ["S", 0.3301, 0.8639, 0.9976], ["S", 0.3295, 0.8624, 0.1095], ["Mo", 0.8304, 0.5295, 0.0529], ["S", 0.496, 0.1959, 0.9972], ["S", 0.4972, 0.1968, 0.1092], ["Mo", 0.9967, 0.8627, 0.0533], ["S", 0.6634, 0.5302, 0.9969], ["S", 0.6644, 0.5303, 0.1087], ["Mo", 0.9967, 0.3623, 0.0531], ["S", 0.6633, 0.0291, 0.9972], ["S", 0.6631, 0.0298, 0.1095], ["O", 0.2105, 0.269, 0.783], ["O", 0.1885, 0.9146, 0.8584], ["Si", 0.6713, 0.9996, 0.7432], ["O", 0.651, 0.6638, 0.3526], ["Ga", 0.0522, 0.6336, 0.5997], ["O", 0.4874, 0.9193, 0.5263], ["O", 0.3988, 0.0777, 0.5715], ["O", 0.9421, 0.7544, 0.8158], ["O", 0.4564, 0.046, 0.8361], ["O", 0.5219, 0.8152, 0.3517], ["O", 0.5327, 0.2769, 0.4742], ["O", 0.6916, 0.3186, 0.2714], ["O", 0.2664, 0.7819, 0.5729], ["Si", 0.2665, 0.5483, 0.6621], ["Si", 0.3492, 0.934, 0.5428], ["Si", 0.8973, 0.944, 0.7092], ["O", 0.5308, 0.6883, 0.5469], ["O", 0.7548, 0.4977, 0.7946], ["O", 0.008, 0.6218, 0.751], ["O", 0.0542, 0.0337, 0.7302], ["O", 0.0303, 0.5111, 0.4069], ["O", 0.9176, 0.6097, 0.653], ["O", 0.0537, 0.2224, 0.5136], ["O", 0.3042, 0.2313, 0.6925], ["O", 0.2989, 0.355, 0.3415], ["O", 0.0507, 0.0274, 0.8246], ["O", 0.0316, 0.2589, 0.3312], ["O", 0.0969, 0.6997, 0.474], ["Si", 0.4078, 0.2635, 0.4429], ["O", 0.0628, 0.4512, 0.2577], ["Ga", 0.0011, 0.5848, 0.3495], ["Si", 0.2654, 0.2733, 0.6418], ["O", 0.9976, 0.0671, 0.4349], ["Si", 0.9961, 0.5372, 0.4633], ["Si", 0.5603, 0.0558, 0.6542], ["O", 0.998, 0.5532, 0.8404], ["O", 0.8432, 0.1816, 0.4204], ["Si", 0.1666, 0.225, 0.3163], ["O", 0.3032, 0.5655, 0.7206], ["Ga", 0.6451, 0.7721, 0.494], ["O", 0.2694, 0.0511, 0.7747], ["O", 0.1718, 0.6625, 0.3213], ["Si", 0.1443, 0.1042, 0.7777], ["O", 0.3561, 0.9338, 0.3604], ["O", 0.2665, 0.799, 0.7948], ["O", 0.5444, 0.0304, 0.4339], ["O", 0.3976, 0.6407, 0.6294], ["Ga", 0.7018, 0.373, 0.5041], ["Ga", 0.6219, 0.5875, 0.571], ["Si", 0.8383, 0.0339, 0.4291], ["O", 0.8604, 0.784, 0.7021], ["O", 0.3144, 0.5758, 0.3868], ["Ga", 0.9783, 0.3263, 0.3873], ["Ga", 0.8443, 0.2941, 0.6306], ["O", 0.9615, 0.8662, 0.9035], ["Si", 0.6221, 0.7744, 0.382], ["O", 0.1462, 0.5965, 0.6552], ["O", 0.553, 0.2777, 0.7528], ["O", 0.8668, 0.1849, 0.2486], ["O", 0.5434, 0.3821, 0.2101], ["O", 0.2538, 0.1891, 0.4681], ["Si", 0.3023, 0.9537, 0.8158], ["O", 0.5443, 0.9353, 0.6194], ["Ga", 0.5107, 0.2563, 0.5916], ["Ga", 0.6321, 0.058, 0.4912], ["O", 0.9027, 0.1818, 0.5937], ["O", 0.6634, 0.4253, 0.3534], ["Ga", 0.4454, 0.776, 0.5847], ["Ga", 0.1852, 0.6308, 0.8445], ["O", 0.1159, 0.8809, 0.4118], ["Si", 0.3078, 0.4312, 0.3933], ["Si", 0.4904, 0.0683, 0.3875], ["O", 0.4211, 0.0387, 0.68], ["O", 0.5119, 0.4957, 0.7717], ["O", 0.8763, 0.3792, 0.3394], ["Si", 0.1255, 0.8568, 0.468], ["O", 0.6417, 0.2154, 0.6258], ["O", 0.4072, 0.3374, 0.6088], ["Si", 0.0174, 0.2918, 0.2704], ["O", 0.7081, 0.6576, 0.6263], ["O", 0.1528, 0.3291, 0.4216], ["Ga", 0.9502, 0.3044, 0.5365], ["Si", 0.9247, 0.8206, 0.5431], ["O", 0.5722, 0.7132, 0.4358], ["O", 0.744, 0.9709, 0.48], ["Si", 0.9629, 0.0737, 0.6079], ["Ga", 0.984, 0.5277, 0.6975], ["O", 0.0124, 0.8863, 0.4944], ["Si", 0.6902, 0.4433, 0.2383], ["O", 0.2764, 0.9477, 0.4938], ["O", 0.7003, 0.5639, 0.2742], ["Ga", 0.4008, 0.1567, 0.7197], ["O", 0.9019, 0.3433, 0.6908], ["O", 0.2793, 0.7002, 0.8986], ["Si", 0.7083, 0.3191, 0.3294], ["O", 0.1316, 0.1469, 0.6136], ["O", 0.3957, 0.1524, 0.3982], ["O", 0.7622, 0.7103, 0.5233], ["Si", 0.7922, 0.6418, 0.6703], ["O", 0.0416, 0.4469, 0.4942], ["O", 0.5243, 0.8574, 0.7469], ["Si", 0.7293, 0.5863, 0.3317], ["Ga", 0.3603, 0.7196, 0.7634], ["O", 0.6128, 0.1635, 0.3501], ["O", 0.8243, 0.5029, 0.2027], ["O", 0.7712, 0.9215, 0.3868], ["Ga", 0.2238, 0.999, 0.3678], ["O", 0.3003, 0.5775, 0.81], ["O", 0.2104, 0.3846, 0.6511], ["O", 0.1563, 0.0788, 0.3281], ["O", 0.835, 0.4997, 0.4662], ["O", 0.6878, 0.1068, 0.7871], ["O", 0.8889, 0.0099, 0.6586], ["O", 0.9921, 0.7429, 0.5709], ["O", 0.691, 0.511, 0.7043], ["O", 0.6349, 0.4229, 0.5579], ["O", 0.6795, 0.0793, 0.6935], ["O", 0.136, 0.245, 0.2602], ["O", 0.9448, 0.4364, 0.5841], ["O", 0.748, 0.2314, 0.5177], ["Ga", 0.3308, 0.4509, 0.7725], ["O", 0.9123, 0.9446, 0.5703], ["O", 0.4243, 0.4098, 0.4223], ["Si", 0.0288, 0.8862, 0.8509], ["O", 0.7936, 0.9598, 0.7463], ["Si", 0.1139, 0.203, 0.4645], ["O", 0.8965, 0.6654, 0.3425], ["Si", 0.6234, 0.4464, 0.757], ["Ga", 0.335, 0.7328, 0.3541], ["Si", 0.9232, 0.6021, 0.8004], ["H", 0.5225, 0.3167, 0.1841], ["H", 0.7987, 0.2157, 0.2458], ["H", 0.1259, 0.5332, 0.2776], ["H", 0.9072, 0.5018, 0.2132], ["H", 0.7075, 0.1983, 0.776], ["H", 0.5436, 0.0661, 0.8195], ["H", 0.2453, 0.753, 0.916], ["H", 0.8621, 0.8275, 0.9073]]}, "definitions": "The barrier for holes is the channel's valence edge less the insulator's, and that for electrons is the insulator's conduction edge less the channel's. By our own rule, the glass's valence edge passes over one filled level for every 20 anions, which in oxides usually puts it 0.2 to 0.7 eV under the highest, and with nitrogen can put it further. Its conduction edge passes over up to as many empty levels that are spread over fewer than ten atoms.", "run_times": ["r²SCAN and HSE06 on the channel in our DFT code, 2 runs (3 to 12 atoms): 8 to 30 s each on 16 vCPUs (AMD EPYC, Intel Xeon).", "melt, quench and vibrations of the glass with PET-MAD, 6 runs (112 atoms): 2,393 to 4,398 s each on 4 vCPUs (AMD EPYC).", "r²SCAN relaxation of the glass in our DFT code, 6 runs (112 atoms): 117 to 2,294 s each on 16 vCPUs (AMD EPYC, Intel Xeon).", "levels of the glass in our DFT code, once with HSE06 and twice with dielectric-dependent PBE0, 6 runs (112 atoms): 257 to 358 s each on 16 vCPUs (AMD EPYC).", "melt and quench of the film with PET-MAD, 16 runs (138 atoms): 972 to 2,376 s each on 4 vCPUs (AMD EPYC, Intel Xeon).", "relaxation of the sheet on the film with PET-MAD and D3, 16 runs (174 atoms): 334 to 1,632 s each on 4 vCPUs (AMD EPYC, Intel Xeon).", "r²SCAN+rVV10 relaxation of the stack in our DFT code, 16 runs (174 atoms): 50 to 188 s each on 16 vCPUs (AMD EPYC, Intel Xeon)."]}